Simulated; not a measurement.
{"formula": "SrLa4ON4", "space_group": "I4/m", "property": "infrared spectrum", "method": {"name": "r²SCAN, from the harmonic vibrations at Γ and the Born charges", "program": "dft", "known_error": "In our tests of r²SCAN on 200 measured infrared and Raman lines of 41 crystals, half of the frequencies were within 1.6% and nine in ten within 7%, soft ones worst, but no intensity was compared with a measurement."}, "notes": ["By symmetry, the optical modes are 4Ag + 4Bg + 2Eg, seen in Raman spectra alone; 3Au + 5Eu, seen in infrared spectra alone; and 2Bu, seen in neither.", "Only a few kinds of bond are examined in naming a mode's motion, so it may also stretch others.", "The lines are at their harmonic, transverse frequencies, and a negative one is imaginary. Stability away from Γ wasn't calculated. Intensities are areas, averaged over directions and for a mole of the formula as it's written. A relative one has the largest as 100, and is null where symmetry forbids the line. Brackets give the direction of the field that is absorbed. Only the main shares of the kinetic energy are given."], "structure": {"cell": {"a": 8.378, "c": 5.26}, "sites": [["Sr", "2a", 0, 0, 0], ["La", "8h", 0.1967, 0.3998, 0], ["O", "2b", 0, 0, 0.5], ["N", "8h", 0.1035, 0.6848, 0]], "relaxed_in": "r²SCAN", "starting_structure": "a calculated one, made by putting other elements into a structure from the Materials Project or the Crystallography Open Database and relaxing it with the learned potential PET-OMat"}, "values": {"infrared_active_lines": 8, "strongest_line_cm-1": null, "as_calculated_for_the_unstable_structure": {"strongest_line_cm-1": 30, "its_intensity_km_per_mol": 10842, "total_intensity_km_per_mol": 19334, "highest_polar_longitudinal_frequency_cm-1": 477, "lines": [{"frequency_cm-1": -66, "symmetry": "Au (∥ c)", "relative_intensity": 62, "raman_active": false, "kinetic_energy": "N 81%", "motion": "stretches La–N"}, {"frequency_cm-1": 30, "symmetry": "Eu (⊥ c)", "relative_intensity": 100, "raman_active": false, "kinetic_energy": "N 57%, O 26%, La 15%", "motion": "stretches La–N"}, {"frequency_cm-1": 105, "symmetry": "Bg", "relative_intensity": null, "raman_active": true, "kinetic_energy": "La 98%"}, {"frequency_cm-1": 107, "symmetry": "Ag", "relative_intensity": null, "raman_active": true, "kinetic_energy": "La 97%"}, {"frequency_cm-1": 110, "symmetry": "Bu", "relative_intensity": null, "raman_active": false, "kinetic_energy": "La 87%"}, {"frequency_cm-1": 113, "symmetry": "Eg", "relative_intensity": null, "raman_active": true, "kinetic_energy": "La 87%"}, {"frequency_cm-1": 120, "symmetry": "Eu (⊥ c)", "relative_intensity": 5, "raman_active": false, "kinetic_energy": "Sr 54%, La 41%"}, {"frequency_cm-1": 140, "symmetry": "Ag", "relative_intensity": null, "raman_active": true, "kinetic_energy": "La 77%, N 23%"}, {"frequency_cm-1": 140, "symmetry": "Au (∥ c)", "relative_intensity": 2, "raman_active": false, "kinetic_energy": "Sr 87%"}, {"frequency_cm-1": 159, "symmetry": "Eu (⊥ c)", "relative_intensity": 5, "raman_active": false, "kinetic_energy": "La 61%, Sr 29%"}, {"frequency_cm-1": 167, "symmetry": "Bg", "relative_intensity": null, "raman_active": true, "kinetic_energy": "La 93%"}, {"frequency_cm-1": 211, "symmetry": "Eg", "relative_intensity": null, "raman_active": true, "kinetic_energy": "N 87%", "motion": "stretches La–N"}, {"frequency_cm-1": 233, "symmetry": "Bu", "relative_intensity": null, "raman_active": false, "kinetic_energy": "N 87%", "motion": "stretches La–N"}, {"frequency_cm-1": 237, "symmetry": "Ag", "relative_intensity": null, "raman_active": true, "kinetic_energy": "N 78%, La 22%", "motion": "stretches La–N"}, {"frequency_cm-1": 240, "symmetry": "Au (∥ c)", "relative_intensity": 0, "raman_active": false, "kinetic_energy": "O 91%", "motion": "stretches Sr–O"}, {"frequency_cm-1": 244, "symmetry": "Eu (⊥ c)", "relative_intensity": 2, "raman_active": false, "kinetic_energy": "O 53%, N 40%"}, {"frequency_cm-1": 254, "symmetry": "Bg", "relative_intensity": null, "raman_active": true, "kinetic_energy": "N 93%", "motion": "stretches La–N"}, {"frequency_cm-1": 344, "symmetry": "Ag", "relative_intensity": null, "raman_active": true, "kinetic_energy": "N 96%"}, {"frequency_cm-1": 375, "symmetry": "Eu (⊥ c)", "relative_intensity": 1, "raman_active": false, "kinetic_energy": "N 83%, O 16%", "motion": "stretches La–N"}, {"frequency_cm-1": 403, "symmetry": "Bg", "relative_intensity": null, "raman_active": true, "kinetic_energy": "N 98%", "motion": "stretches La–N"}]}}, "ground_state": {"method": "r²SCAN", "program": "dft", "energy_above_hull_meV_per_atom": 20, "magnetic_order": "none"}, "notes_on_the_results": {"notes": ["No line or strength counts as a value, since the structure is unstable.", "The Born charges, as means over directions and each element's atoms, are 2.79 for Sr, 4.39 for La, −3.15 for O and −4.30 for N. A line's dipole needn't follow from the mean Born charges, since their principal values run from −3.51 to −2.44 for O.", "An imaginary frequency means that in r²SCAN the crystal would distort along that vibration. Moving the atoms along the vibration at 66i cm⁻¹ would lower the space group to I4.", "The remaining notes are on the crystal's structure and ground state.", "At its size, the gap in r²SCAN is typically 20 to 40% too narrow, by our tests, and can be under half the real one."]}, "run_times": {"this_property": ["r²SCAN DFPT Γ-point phonons, permittivity and Born charges with their ground state (10 atoms, 160 k-points, further k-points of its own for the field's response): 54 s on 16 vCPUs (AMD EPYC)."]}}